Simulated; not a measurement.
{"formula": "V3W3Ge2", "space_group": "R32", "property": "optical response and colour of a metal", "method": {"name": "r²SCAN", "program": "dft", "known_error": "In our tests on 21 metals, its reflectance near 633 nm missed the measured one by 4 percentage points in the median, but by 19 to 28 in copper, TiN and AuAl₂, and in an earlier test by 38 in VN."}, "notes": ["The spectrum is that of independent particles, without local fields or spin–orbit coupling. The free electrons' damping isn't calculated, but taken as 0.1 eV. The transitions between bands are smeared by 0.1 eV, and their lifetimes, which would smooth peaks and dips, are left out.", "A reflectance is a flat surface's at normal incidence, and the colour is that of its mirror reflection in daylight. They and ε are means over polarisations. The film is free-standing and has that mean ε, and the sunlight is AM1.5G. The sphere is far smaller than the wavelength, and a value for a range is a mean over photon energy.", "The lowest plasmon is taken as the first energy at which ε₁ rises through zero with an ε₂ under 2, or under 5 if that zero is sharp. The strongest peak of energy loss can lie far higher. Over 8 eV ε₁ often grazes zero, so the plasmon can be many eV wide, and another zero could have counted. Its energy hasn't been tested against measurement."], "structure": {"cell": {"a": 6.856, "c": 8.37}, "sites": [["V", "9d", 0.2542, 0, 0], ["W", "9e", 0.753, 0, 0.5], ["Ge", "6c", 0, 0, 0.2397]], "relaxed_in": "r²SCAN", "starting_structure": "a guess, made by putting other elements into a structure that a learned potential had relaxed, and scaling its cell"}, "values": {"unscreened_plasma_energy_of_free_electrons_eV": 3.27, "polarisation_of_plasmon_and_onset": "none, as they are those of the mean ε", "lowest_plasmon_eV": 22.13, "interband_onset_eV": null, "reflectance_percent": {"450 nm": 58, "550 nm": 59, "633 nm": 60, "650 nm": 60}, "permittivity_at_633_nm": {"ε1": 6.3, "ε2": 35}, "interband_ε2": {"0.5 eV": 52, "0.75 eV": 51, "1 eV": 42, "1.25 eV": 36, "1.5 eV": 37, "2 eV": 34, "3 eV": 24, "5 eV": 11}, "colour_CIELAB": {"L*": 81, "a*": 0, "b*": 1, "C*": 1}, "sunlight_absorbed_by_an_opaque_piece_percent": 40, "daylight_through_a_10_nm_film_percent": 13, "width_of_hyperbolic_range_eV": 0.0, "absorption_of_a_small_sphere_in_water_um2_per_um3": {"400 to 700 nm": 8.9, "700 to 1350 nm": 3.1}, "mean_interband_ε2_from_800_to_2500_nm": 43}, "ground_state": {"method": "r²SCAN", "program": "dft", "energy_above_hull_meV_per_atom": 32, "magnetic_order": "none"}, "notes_on_the_results": {"notes": ["The mean ε₁ first rises through zero at 0.51 eV, but with an ε₂ of 60 that is too damped to count as a plasmon. The lowest zero that is sharp, or has little loss, is the plasmon at 22.13 eV.", "The mean ε₂ of the transitions between bands is already over 1 at 0.3 eV, the lowest energy that is looked at, so no onset is given. A clear window, in which it stays under 1 just above the plasmon, is looked for only where the plasmon lies under 5 eV.", "The absorption of a small sphere of it in water has no strong, clear peak between 0.5 and 5 eV, but rises to 51 μm² per μm³ by 5 eV. The sphere's plasmon needs ε₁ near −3.5 and a small ε₂.", "From 2.68 eV to 2.94 eV, ε₁ is negative for one polarisation and positive for another, and that is the widest of several such stretches. But to count as hyperbolic it has to be larger in size than ε₂ in both, and no such range is 0.05 eV wide. Within that stretch it comes nearest at 2.76 eV, where ε is −0.91 + 26i across c and 0.53 + 26i along c."]}, "run_times": {"this_property": ["r²SCAN single point with independent-particle optics (8 atoms, 9×9×9 k-mesh, 124 bands, k·p interpolation between the k-points): 1.9 min on 4 vCPUs (AMD EPYC)."]}}